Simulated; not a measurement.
{"material": "amorphous Hf₉₀Ba₁₀ oxide", "family": "amorphous high-κ oxides", "design": {"base": "Hf", "second": "Ba", "second_percent": 10, "third": null, "third_percent": 0, "fourth": null, "fourth_percent": 0, "nitrogen": 0}, "nominal_atomic_percent": {"Ba": 3.45, "Hf": 31.03, "O": 65.52}, "method": "One cell of this glass, which learned potentials quenched from the melt and DFT then relaxed. One cell's values scatter about the glass's. Springs kept the hot anions from pairing. So fast a quench leaves more disorder than a real glass has, and the composition may really crystallise or unmix. VASP then calculated the cells in r²SCAN+rVV10 at one k-point, without spin. A cell counts as relaxed if no force is over 0.15 eV/Å. A learned potential proposes how the ions follow a strain or a field, and directions in which it slides are pinned. That can leave one cell's modulus a fifth too high. The moduli are Voigt's averages, an upper bound. Neighbours are counted within 1.32 times the cation's usual distance to its three nearest anions, and their means are over the cations. The mean bond length averages each kind of bond's median. The formation energy is from the elements' crystals and molecules, whose runs had their own cutoff and k-meshes, with no correction. The electrons' responses are plain r²SCAN's. The spectrum is of independent electrons on a finer mesh, with the empty bands raised by HSE06's shift. Tauc's line is fitted where α is 30,000 to 200,000 per cm, and no gap is given where it ends well below the cells' lowest transitions. The index is at 633 nm, from ε∞ in a finite field, with that spectrum's dispersion.", "check_against_measurements": {"summary": "Against measurements on dense films and bulk glasses of oxides and oxynitrides, this method's mean error, and its root-mean-square error in a change, were: density 1% low and 5% (45 cases); Young's modulus 18% low and 21% (29 cases); index 1% high and 3% (34 cases); dielectric constant κ 3% low and 37% (76 cases); Tauc gap 13% low and 23% (31 cases, and 1 with no value). Over amorphous materials of all sorts, they were 1% high and 2% for 50 bond lengths, and 1% high and 13% for 53 coordination numbers. No formation energy or thermal conductivity was compared.", "properties": {"density": {"bar": "met", "least_change_taken_as_resolved": "12%"}, "Young's modulus": {"bar": "missed, with an error in a change of 21% (23% among films), against a bar of 11% and 64% for predicting no change", "least_change_taken_as_resolved": "26%"}, "refractive index": {"bar": "missed, with an error in a change of 4.1% among films, against a bar of 3.5% and 19% for predicting no change", "least_change_taken_as_resolved": "7%"}, "dielectric constant κ": {"bar": "missed, with an error in a change of 37% (45% among films), against a bar of 15% and 90% for predicting no change", "least_change_taken_as_resolved": "57%"}, "Tauc gap": {"bar": "missed, with an error in a change of 23%, against a bar of 9% and 39% for predicting no change", "least_change_taken_as_resolved": "26%"}, "mean bond length": {"bar": "missed, with an error in a change of 2.7% among films, against a bar of 2% and 22% for predicting no change", "least_change_taken_as_resolved": "4%"}, "mean coordination number": {"bar": "missed, with an error in a change of 13% (15% among films), against a bar of 10% and 69% for predicting no change", "least_change_taken_as_resolved": "17%"}}}, "atoms_in_the_cell": {"Ba": 3, "Hf": 31, "O": 65}, "density_g_per_cm3": 9.335, "youngs_modulus_gpa": 157.191, "mean_coordination": 6.882, "mean_bond_length_angstrom": 2.206, "formation_energy_ev_per_atom": -3.713, "bulk_modulus_gpa": 143.691, "shear_modulus_gpa": 59.647, "failures": [], "structure_from_the_learned_potential": {"cubic_cell_side_angstrom": 10.785, "positions_angstrom": {"Ba": [[2.91, 4.355, 3.245], [3.158, 8.236, 6.018], [2.845, 6.282, 9.414]], "Hf": [[6.039, 0.133, 6.835], [3.441, 0.72, 2.078], [9.946, 4.001, 3.821], [5.149, 4.906, 6.817], [7.022, 7.959, 5.712], [10.248, 6.961, 5.054], [8.283, 0.35, 9.354], [5.382, 7.949, 2.362], [8.097, 3.48, 1.165], [1.004, 1.387, 4.728], [9.392, 8.836, 2.411], [5.511, 2.289, 9.811], [0.222, 9.023, 10.367], [7.771, 4.851, 8.79], [8.734, 2.446, 6.891], [3.328, 1.805, 7.125], [2.409, 2.795, 10.344], [1.844, 8.044, 2.087], [6.28, 7.954, 9.276], [0.272, 0.992, 1.406], [6.548, 10.733, 1.255], [5.963, 2.386, 4.054], [6.875, 5.269, 3.444], [9.873, 7.385, 7.975], [5.533, 5.198, 0.714], [10.638, 5.771, 0.517], [10.781, 10.434, 7.206], [8.275, 0.037, 4.416], [3.183, 10.076, 9.504], [10.328, 2.977, 9.518], [1.079, 4.322, 6.64]], "O": [[7.046, 9.652, 10.208], [4.032, 4.059, 10.686], [6.694, 3.934, 10.332], [9.715, 2.374, 0.717], [6.526, 7.248, 3.859], [5.426, 6.831, 6.189], [1.854, 0.262, 3.316], [6.012, 3.595, 2.128], [5.815, 5.825, 8.721], [10.201, 1.383, 8.12], [0.285, 7.009, 9.538], [9.147, 4.596, 10.352], [9.84, 7.65, 0.809], [7.448, 5.528, 1.51], [3.128, 5.249, 6.707], [5.489, 7.246, 0.403], [4.908, 1.213, 0.623], [2.463, 10.764, 0.481], [1.716, 0.46, 6.457], [1.013, 4.324, 10.317], [4.92, 5.884, 2.499], [8.78, 8.732, 4.416], [2.215, 2.357, 1.507], [8.276, 2.544, 8.915], [0.477, 6.278, 6.846], [6.226, 0.844, 8.724], [9.941, 4.649, 1.963], [6.527, 8.906, 7.502], [9.746, 10.629, 10.772], [2.235, 2.85, 5.514], [5.619, 4.298, 4.826], [8.789, 5.727, 4.228], [9.647, 9.29, 8.672], [3.516, 1.414, 9.242], [8.175, 0.291, 7.257], [0.123, 2.317, 3.137], [9.926, 4.209, 7.854], [7.496, 1.715, 5.398], [8.04, 3.394, 3.36], [10.086, 0.424, 5.38], [10.351, 3.024, 5.666], [6.514, 9.869, 5.115], [4.17, 2.001, 3.399], [4.728, 3.228, 8.001], [0.25, 7.822, 3.411], [4.32, 8.472, 9.095], [10.776, 8.592, 6.365], [7.363, 1.515, 0.227], [4.961, 1.612, 5.86], [7.323, 8.975, 2.027], [8.158, 6.853, 9.023], [4.81, 9.879, 1.975], [1.605, 6.163, 1.522], [7.296, 4.081, 7.009], [6.889, 0.847, 3.035], [8.615, 6.985, 6.433], [1.419, 9.718, 8.692], [0.473, 9.577, 1.595], [2.181, 8.349, 0.077], [3.452, 8.035, 3.244], [9.392, 0.046, 2.72], [1.793, 3.128, 8.149], [4.06, 10.561, 7.427], [0.838, 1.58, 10.243], [0.639, 5.219, 4.593]]}}, "structure_relaxed_by_dft": {"cubic_cell_side_angstrom": 10.751, "positions_angstrom": {"Ba": [[2.9, 4.339, 3.22], [3.126, 8.183, 6.025], [2.841, 6.251, 9.387]], "Hf": [[6.017, 0.123, 6.817], [3.423, 0.71, 2.063], [9.916, 3.992, 3.806], [5.134, 4.887, 6.789], [7.008, 7.938, 5.697], [10.216, 6.944, 5.044], [8.261, 0.347, 9.328], [5.372, 7.922, 2.361], [8.08, 3.456, 1.164], [0.988, 1.386, 4.709], [9.367, 8.808, 2.401], [5.488, 2.293, 9.769], [0.245, 9.009, 10.338], [7.754, 4.826, 8.751], [8.707, 2.426, 6.852], [3.301, 1.79, 7.09], [2.402, 2.788, 10.3], [1.846, 8.032, 2.091], [6.271, 7.915, 9.248], [0.293, 0.984, 1.394], [6.515, 10.701, 1.241], [5.934, 2.373, 4.041], [6.856, 5.249, 3.44], [9.847, 7.371, 7.959], [5.523, 5.183, 0.706], [10.598, 5.754, 0.504], [10.741, 10.405, 7.189], [8.238, 0.032, 4.394], [3.187, 10.043, 9.48], [10.305, 2.976, 9.477], [1.075, 4.324, 6.615]], "O": [[7.011, 9.626, 10.178], [4.036, 4.026, 10.655], [6.68, 3.92, 10.302], [9.693, 2.364, 0.695], [6.505, 7.222, 3.86], [5.412, 6.808, 6.179], [1.828, 0.248, 3.292], [5.99, 3.58, 2.128], [5.802, 5.8, 8.692], [10.171, 1.392, 8.089], [0.306, 7.0, 9.513], [9.119, 4.583, 10.312], [9.815, 7.628, 0.806], [7.438, 5.505, 1.512], [3.112, 5.248, 6.697], [5.489, 7.225, 0.397], [4.876, 1.187, 0.603], [2.382, 10.744, 0.481], [1.71, 0.458, 6.431], [1.017, 4.322, 10.278], [4.915, 5.866, 2.492], [8.75, 8.7, 4.411], [2.207, 2.351, 1.499], [8.249, 2.541, 8.875], [0.499, 6.286, 6.833], [6.217, 0.847, 8.686], [9.903, 4.618, 1.948], [6.524, 8.881, 7.485], [9.714, 10.598, 0.001], [2.228, 2.846, 5.492], [5.588, 4.284, 4.814], [8.765, 5.716, 4.212], [9.619, 9.276, 8.658], [3.508, 1.403, 9.208], [8.166, 0.273, 7.233], [0.136, 2.323, 3.118], [9.886, 4.227, 7.817], [7.443, 1.688, 5.394], [8.01, 3.372, 3.368], [10.037, 0.437, 5.37], [10.325, 3.008, 5.647], [6.48, 9.833, 5.09], [4.14, 1.987, 3.384], [4.707, 3.223, 7.977], [0.253, 7.801, 3.405], [4.31, 8.427, 9.053], [10.717, 8.576, 6.346], [7.33, 1.515, 0.226], [4.925, 1.601, 5.837], [7.296, 8.949, 2.034], [8.14, 6.835, 9.018], [4.772, 9.833, 1.95], [1.596, 6.153, 1.515], [7.273, 4.053, 6.968], [6.859, 0.842, 3.021], [8.585, 6.945, 6.43], [1.427, 9.692, 8.658], [0.463, 9.541, 1.597], [2.21, 8.335, 0.081], [3.445, 7.997, 3.26], [9.367, 0.05, 2.712], [1.781, 3.121, 8.124], [4.043, 10.519, 7.415], [0.839, 1.576, 10.193], [0.643, 5.202, 4.588]]}}, "run_times": ["melt and quench on the learned potential PET-MAD-S 1.6 (with VASP's single points, to correct its pressure), 6 runs (99 to 101 atoms): 4,595 to 8,691 s each on 4 vCPUs (AMD EPYC, Intel Xeon).", "r²SCAN+rVV10 relaxation in VASP, 6 runs (99 to 101 atoms): 330 to 682 s each on 16 vCPUs (AMD EPYC, Intel Xeon).", "r²SCAN response to a field in VASP, 4 runs (99 to 101 atoms): 1,057 to 2,703 s each on 16 vCPUs (AMD EPYC, Intel Xeon).", "r²SCAN+rVV10 force constants in VASP, 4 runs (99 to 101 atoms): 780 to 1,183 s each on 16 vCPUs (AMD EPYC, Intel Xeon).", "r²SCAN+rVV10 elastic constants in VASP, 5 runs (99 to 101 atoms): 961 to 1,916 s each on 16 vCPUs (AMD EPYC, Intel Xeon).", "HSE06 levels in VASP, 4 runs (99 to 101 atoms): 208 to 614 s each on 16 vCPUs (AMD EPYC, Intel Xeon).", "r²SCAN optical spectrum in VASP, 4 runs (99 to 101 atoms): 631 to 825 s each on 16 vCPUs (AMD EPYC, Intel Xeon).", "r²SCAN+rVV10 elastic constants in VASP, with no result: 1,614 s on 16 vCPUs (AMD EPYC)."]}